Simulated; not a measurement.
{"formula": "TlBiTe2", "space_group": "R-3m", "property": "point defect", "of": {"defect": "interstitial Tl"}, "method": {"name": "HSE06 supercell at one k-point, with the atoms held where r²SCAN+rVV10 left them after a search in PBEsol, and corrected for its size", "program": "VASP 6.6.1, with our DFT code for the band gap and the permittivities, and pydefect 0.10.1 for the correction"}, "notes": ["Charges from +1 to −1 were calculated, in a supercell of 48 atoms whose images lie 12.2 Å apart. There, at one mean-value k-point, away from Γ, VASP relaxed six defect structures with PBEsol, and then, with r²SCAN+rVV10, the best at each charge that the defect held. A relaxation stops, often at its first step in the second functional, once it is predicted to gain under 4 meV more in the first or 8 meV in the second, and that gain is counted. One that runs out of steps may have up to 50 meV left. The size correction (after Kumagai and Oba) uses a static permittivity of 65 to 114 by axis.", "Only its likeliest places were calculated, so a lower one may have been missed. Only the nearest neighbours are listed, so longer bonds may be left out.", "A shallow level's depth isn't the hybrid's own, since the model takes its mass and permittivity from the study in r²SCAN.", "The remaining notes are on the crystal's structure and ground state.", "Without spin–orbit coupling, the gap in r²SCAN+rVV10 of a compound of Pb, Bi or Po can be far wider than the real one, as it is in PbTe and Bi₂Te₃.", "With spin–orbit coupling a gap in r²SCAN+rVV10 is usually too narrow, so it needn't be nearer the real one than the gap without."], "caution": "Some of these results are doubtful; see the notes after them.", "structure": {"cell": {"a": 4.522, "c": 23.504}, "sites": [["Tl", "3a", 0, 0, 0], ["Bi", "3b", 0, 0, 0.5], ["Te", "6c", 0, 0, 0.242]], "relaxed_in": "r²SCAN+rVV10", "starting_structure": "a calculated one from the Materials Project"}, "values": {"host_band_gap_eV": 0.67, "stable_charges": [1, 0], "transition_levels": [{"charges": "+1/0", "above_valence_band_eV": 0.67, "below_conduction_band_eV": 0.0, "kind": "shallow donor"}]}, "ground_state": {"method": "r²SCAN+rVV10", "program": "our DFT code", "energy_above_hull_meV_per_atom": 0, "magnetic_order": "none"}, "notes_on_the_results": {"notes": ["VASP then ran HSE06 on two of the defect's structures and on the perfect cell, with the atoms held. Those are the states that were stable in r²SCAN or might become so, and the hybrid hasn't tested any other charge. The valence-band top is the perfect cell's highest level, moved by r²SCAN's step from its k-point to the true top, and the gap of 0.7 eV is HSE06's by our DFT code. Spin–orbit coupling is left out, and may narrow that gap by up to about 1 eV.", "As the Fermi level rises through the gap, the defect's charge goes from +1 to 0. (+1/0) is shallow: no deeper state of its electron was found, and a hydrogen-like model with a calculated band mass of 0.16 free-electron masses binds it by under 0.01 eV. No negative state was found to be stable in the gap.", "Counting from the valence-band top, the study from r²SCAN+rVV10's energies, in the same gap, has (+1/0) shallow, under 0.01 eV from the conduction-band bottom by a hydrogen-like model.", "At a charge of +1, it has 4 Te at 3.11 to 3.20 Å, 3 Tl at 3.12 to 3.21 Å and 1 Bi at 3.45 Å.", "In HSE06 some of the charge is in a band at a charge of 0, so that state is left out.", "These further numbers aren't settled. A state at a charge of 0 isn't counted, since some of the charge is in a band. If it is counted, then by HSE06's own states, at +1 and 0, (+1/0) lies 0.37 eV inside the conduction band. The energy of so spread an electron depends on the cell. At its one k-point, the perfect crystal's lowest empty level lies 0.52 eV above the conduction-band bottom, and the electron gains up to 0.08 eV by exchange with itself."], "on_the_method": {"known_error": "This sort of defect wasn't checked systematically, but donors' levels deeper than 0.1 eV were 0.3 eV from measured ones on average, and anion vacancies' 0.5 eV."}}, "run_times": {"this_property": ["Our DFT code, r²SCAN single point, 2 runs (4 atoms): 7 s (64 k-points) and 10 s (256 k-points) on 4 vCPUs (AMD EPYC).", "Our DFT code, r²SCAN single point with band energies, 3 runs (4 atoms, 196 k-points): from 5 s (bands at 11 k-points) to 15 s (bands at 98 k-points) on 4 vCPUs (AMD EPYC), summing to 27 s.", "Our DFT code, HSE06 single point with band energies (4 atoms, 108 k-points, bands at 2 k-points): 33 s on 16 vCPUs (AMD EPYC).", "Our DFT code, r²SCAN single point with band energies (4 atoms, 196 k-points, bands at 4 k-points): 8 s on 4 vCPUs (Intel Xeon 6975P-C).", "Our DFT code, r²SCAN DFPT Γ-point phonons, permittivity and Born charges with their ground state (4 atoms, 256 k-points, further k-points of its own for the field's response): 3.3 min on 4 vCPUs (Intel Xeon Platinum 8175M).", "pydefect, finite-size charge corrections, 7 runs: 2 to 3 s each on 4 vCPUs, summing to 17 s.", "Its runs, timed or not, include those on the perfect crystal, and the semilocal search for the defect's structures."]}}